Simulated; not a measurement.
{"formula": "Mn3Au5", "space_group": "P4/mmm", "property": "electric field gradients and quadrupole couplings", "method": {"name": "r²SCAN", "program": "dft", "known_error": "These runs use the DFT code's usual PAW data, as the ground state did."}, "notes": ["The gradients are for atoms at rest. Vzz is the tensor's principal value of largest size. A coupling is the size of eQVzz/h, for the isotope's tabulated quadrupole moment Q (Stone, IAEA, INDC(NDS)-0833, 2021). A site's number counts its element's sites in the structure's order.", "Spin–orbit coupling is left out, which can move the gradients at and beside Au. In our tests it moved some heavy elements' by next to nothing, and Bi's in Bi₂Se₃ by over half.", "The gradients are those of the magnetic state, whose order, uneven filling of the orbitals or slight distortion can give a site a gradient or an asymmetry that the structure's symmetry forbids. Where it makes a site's atoms differ, the largest is given. An NQR line leaves out the hyperfine field of that order, which would split it.", "The remaining notes are on the crystal's structure and ground state.", "r²SCAN can give a metal moments that are too large, or that the real one lacks, and can choose the wrong order.", "r²SCAN's large moments on Mn made several metals' volumes over 5% too large in our tests."], "caution": "Some of these results are doubtful; see the notes after them.", "structure": {"cell": {"a": 3.379, "c": 11.681}, "sites": [["Mn", "1a", 0, 0, 0], ["Mn", "2h", 0.5, 0.5, 0.3726], ["Au", "1b", 0, 0, 0.5], ["Au", "2g", 0, 0, 0.2562], ["Au", "2h", 0.5, 0.5, 0.1204]], "relaxed_in": "r²SCAN", "starting_structure": "a calculated one from the Alexandria database"}, "values": {"sites": {"Mn1": {"Vzz_1e21_V_per_m2": 0.63, "asymmetry": 0.0, "isotope": "55Mn", "quadrupole_coupling_size_MHz": 5.02, "highest_NQR_line_MHz": 1.5}, "Mn2": {"Vzz_1e21_V_per_m2": 0.47, "asymmetry": 0.0, "isotope": "55Mn", "quadrupole_coupling_size_MHz": 3.78, "highest_NQR_line_MHz": 1.13}, "Au1": {"Vzz_1e21_V_per_m2": -19.2, "asymmetry": 0.0, "Vzz_axis": "along c (towards a neighbouring Au)", "isotope": "197Au", "quadrupole_coupling_size_MHz": 254, "highest_NQR_line_MHz": 127}, "Au2": {"Vzz_1e21_V_per_m2": -10.7, "asymmetry": 0.0, "Vzz_axis": "along c (along its bonds to Au and Mn)", "isotope": "197Au", "quadrupole_coupling_size_MHz": 141, "highest_NQR_line_MHz": 70.7}, "Au3": {"Vzz_1e21_V_per_m2": -14.2, "asymmetry": 0.0, "Vzz_axis": "along c (along its bonds to Au and Mn)", "isotope": "197Au", "quadrupole_coupling_size_MHz": 188, "highest_NQR_line_MHz": 93.9}}}, "ground_state": {"method": "r²SCAN", "program": "dft", "energy_above_hull_meV_per_atom": 2, "magnetic_order": "antiferromagnetic"}, "notes_on_the_results": {"notes": ["By Löwdin's projections in the DFT code, Au1's d orbitals hold 9.70 electrons, and dxy + dx²−y² − (dxz + dyz)/2 − dz² is +0.02, with z along the axis of Vzz; Au2's d orbitals hold 9.73 electrons, and dxy + dx²−y² − (dxz + dyz)/2 − dz² is +0.01, with z along the axis of Vzz; Au3's d orbitals hold 9.73 electrons, and dxy + dx²−y² − (dxz + dyz)/2 − dz² is +0.02, with z along the axis of Vzz. These counts move charge from anions to cations, so they compare only between sites with like neighbours, and to about 0.03 electron. A positive imbalance makes Vzz more positive, but uneven p orbitals, which aren't counted, often outweigh it.", "The gradient at Au1, Au2 and Au3 is less sure than the known error says. Those of linear gold(I) were 11 to 38% too small, and those of square-planar gold(III) up to 1.9 mm/s off, most of all where the measured one is near zero.", "At Mn1 and Mn2, a coarser mesh of k-points may change the gradient by up to a quarter, or by 0.04 × 10²¹ V/m² where it is small."]}, "run_times": {"this_property": ["r²SCAN single point with electric field gradients (16 atoms, 676 k-points, spin-polarised): 71 s on 16 vCPUs (Intel Xeon).", "r²SCAN single point with electric field gradients on a coarser k-mesh as a check (16 atoms, 484 k-points, spin-polarised): 1.8 min on 16 vCPUs (Intel Xeon).", "r²SCAN single point (16 atoms, 484 k-points, spin-polarised): 68 s on 16 vCPUs (AMD EPYC).", "Together these used 65 vCPU-minutes."]}}